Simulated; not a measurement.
{"formula": "BeSiN2", "space_group": "I-42d", "property": "point defect", "of": {"defect": "O on N's site"}, "method": {"name": "HSE06 supercell at one k-point, with the atoms held where r²SCAN left them after a search in PBEsol, and corrected for its size", "program": "VASP 6.6.1, with our DFT code for the band gap and the permittivities, and pydefect 0.10.1 for the correction"}, "notes": ["Charges from +1 to −1 were calculated, in a supercell of 96 atoms whose images lie 9.5 Å apart. There, at one mean-value k-point, away from Γ, VASP relaxed eleven defect structures with PBEsol, and then, with r²SCAN, the best at each charge that the defect held. A relaxation stops, often at its first step in the second functional, once it is predicted to gain under 4 meV more in the first or 8 meV in the second, and that gain is counted. One that runs out of steps may have up to 50 meV left. The size correction (after Kumagai and Oba) uses a static permittivity of 8.2 to 8.4 by axis.", "Only the nearest neighbours are listed, so longer bonds may be left out.", "The remaining notes are on the crystal's structure and ground state.", "The gap in r²SCAN is typically 20 to 30% too narrow, by our tests."], "caution": "Some of these results are doubtful; see the notes after them.", "values": {"host_band_gap_eV": 4.87, "stable_charges": [1, 0], "transition_levels": [{"charges": "+1/0", "above_valence_band_eV": 4.8, "below_conduction_band_eV": 0.07, "kind": "shallow donor"}]}, "structure": {"cell": {"a": 4.051, "c": 8.116}, "sites": [["Be", "4a", 0, 0, 0], ["Si", "4b", 0, 0, 0.5], ["N", "8d", 0.2558, 0.25, 0.125]], "relaxed_in": "r²SCAN", "starting_structure": "a calculated one from the Alexandria database"}, "ground_state": {"method": "r²SCAN", "program": "our DFT code", "energy_above_hull_meV_per_atom": 0, "magnetic_order": "none"}, "notes_on_the_results": {"notes": ["VASP then ran HSE06 on two of the defect's structures and on the perfect cell, with the atoms held. Those are the states that were stable in r²SCAN or might become so, and the hybrid hasn't tested any other charge. The valence-band top is the perfect cell's highest level, moved by r²SCAN's step from its k-point to the true top, and the gap of 4.9 eV is HSE06's by our DFT code.", "As the Fermi level rises through the gap, the defect's charge goes from +1 to 0. (+1/0) is shallow: no deeper state of its electron was found, and a hydrogen-like model with a calculated band mass of 0.36 free-electron masses binds it by roughly 0.071 eV. No negative state was found to be stable in the gap.", "Counting from the valence-band top, the study from r²SCAN's energies, in the same gap, has (+1/0) shallow, about 0.071 eV from the conduction-band bottom by a hydrogen-like model.", "At a charge of +1, it has 2 Si at 1.77 Å and 2 Be at 1.93 Å, where N had 2 Si at 1.74 Å and 2 Be at 1.77 Å.", "In HSE06 some of the charge is in a band at a charge of 0, so that state is left out.", "These further numbers aren't settled. A state at a charge of 0 isn't counted, since some of the charge is in a band. If it is counted, then by HSE06's own states, at +1 and 0, (+1/0) lies 0.25 eV inside the conduction band. The energy of so spread an electron depends on the cell. At its one k-point, the perfect crystal's lowest empty level lies 0.85 eV above the conduction-band bottom, and the electron gains up to 0.16 eV by exchange with itself.", "A shallow level's depth isn't the hybrid's own, since the model takes its mass and permittivity from the study in r²SCAN. HSE06 often makes so wide a gap too narrow, by a few tenths of an eV or, in the widest, by over 2 eV, so levels may lie further from one edge or both than is given, and one just inside the true gap may be missed.", "Another form of this crystal is 2 meV per atom lower, so this one may be unstable to a distortion that this supercell can't hold."], "on_the_method": {"known_error": "Twenty donors' levels were 0.13 eV from measured ones on average, but the eight deeper than 0.1 eV were 0.3 off and the worst 1.2."}}, "run_times": {"this_property": ["Our DFT code, r²SCAN single point (8 atoms, 128 k-points): 5 s on 4 vCPUs (Intel Xeon).", "Our DFT code, HSE06 single point with band energies (8 atoms, 75 k-points, bands at 1 k-point): 8 s on 16 vCPUs (Intel Xeon).", "Our DFT code, r²SCAN single point with band energies (8 atoms, 245 k-points, bands at 4 k-points): 5 s on 4 vCPUs (Intel Xeon).", "Our DFT code, r²SCAN DFPT Γ-point phonons, permittivity and Born charges with their ground state (8 atoms, 128 k-points, further k-points of its own for the field's response): 17 s on 4 vCPUs (AMD EPYC).", "pydefect, finite-size charge corrections, 11 runs: 2 to 4 s each on 4 vCPUs, summing to 27 s.", "Its runs, timed or not, include those on the perfect crystal, and the semilocal search for the defect's structures."]}}